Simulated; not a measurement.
{"formula": "GeAsSe", "space_group": "Pnna", "property": "band gap under pressure", "method": {"name": "r²SCAN+rVV10, from cells of slightly less and more volume with the shape and atoms relaxed, at 0 K", "program": "dft", "known_error": "In our tests of r²SCAN on nine mostly stiff crystals without moments, the gap's dE/d ln V was on average 1.0 eV from the measured one and its dE/dP 7 meV per GPa, though a soft crystal's error per GPa can be many times that."}, "notes": ["Its molecules, chains or layers are only weakly bound to one another, so the modulus, and any slope per GPa, is rough.", "The remaining notes are on the crystal's structure and ground state.", "The gap in r²SCAN+rVV10 is typically 20 to 30% too narrow, by our tests."], "structure": {"cell": {"a": 5.085, "b": 10.188, "c": 11.907}, "sites": [["Ge", "4c", 0.25, 0, 0.2343], ["Ge", "4d", 0.7052, 0.25, 0.25], ["As", "8e", 0.0785, 0.5855, 0.8688], ["Se", "8e", 0.0716, 0.6566, 0.39]], "relaxed_in": "r²SCAN+rVV10", "starting_structure": "a measured one from the Crystallography Open Database"}, "values": {"gap_slope_with_pressure_meV_per_GPa": -76.2, "gap_slope_with_log_volume_eV": 1.72, "least_direct_gap_slope_with_log_volume_eV": 2.85, "hydrostatic_bulk_modulus_GPa": 22.5}, "ground_state": {"method": "r²SCAN+rVV10", "program": "dft", "energy_above_hull_meV_per_atom": 0, "band_gap_eV": 1.81, "magnetic_order": "none"}, "notes_on_the_results": {"notes": ["With 2% less and more volume (steps of 0.02 in ln V), and the shape and atoms relaxed, the pressure changes by +0.50 and −0.40 GPa, which is a bulk modulus of 22.5 GPa. Each 1% of volume changes a by 0.07%, b by 0.15% and c by 0.78%.", "The r²SCAN+rVV10 gap changes by −35 meV when squeezed and by +34 meV when stretched, so dE/d ln V is 1.72 eV and dE/dP is −76.2 meV per GPa.", "The least direct gap changes by −63 meV when squeezed and by +51 meV when stretched, so its dE/d ln V is 2.85 eV and its dE/dP is −126.4 meV per GPa."]}, "run_times": {"this_property": ["r²SCAN+rVV10 relaxation in a fixed cell, 6 runs (24 atoms, 72 k-points): from 46 s (3 steps) to 72 s (5 steps) on 16 vCPUs, summing to 5.8 min.", "r²SCAN+rVV10 single point with band energies, 3 runs (24 atoms, 16 k-points): from 12 s (bands at 18 k-points) to 21 s (bands at 35 k-points) on 16 vCPUs (AMD EPYC), summing to 47 s.", "Together these used 1.8 vCPU-hours."]}}